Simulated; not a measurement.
{"formula": "TiBr3", "space_group": "P-1", "property": "band gap", "method": {"name": "HSE06, without phonons or spin–orbit coupling", "program": "dft", "known_error": "In our tests on 44 magnetic insulators of 3d metals, HSE06 missed the measured gap, mostly an edge of absorption, by 0.7 eV on average, and was usually too wide."}, "notes": ["The least direct gap is taken within one spin.", "HSE06's band edges were sought on its k-mesh, at points where the ground state's bands lie at or near their edges, and where its own levels pointed to a narrower gap. So a place that symmetry doesn't fix is usually taken from those bands, and is only rough.", "HSE06 can hold up moments and open a false gap in a compound that is really a metal, as many with one d electron or a mixed valence are.", "Coordinates of k are in the reciprocal axes of the conventional cell.", "The remaining notes are on the crystal's structure and ground state.", "r²SCAN+U+rVV10 can choose the wrong magnetic order, or give one to a crystal that really has none.", "A U can give moments to a compound with one d electron that really has none, as it does the metal SrVO₃, and VO₂, whose ions really pair.", "With a U, an order of the d orbitals can distort a crystal far more than it really does."], "caution": "The crystal's structure or ground state is in some doubt; see the notes after the results.", "values": {"band_gap_eV": 2.35, "gap_type": "indirect", "valence_top_at": "near k = (0.25, −0.5, 0.33)", "conduction_bottom_at": "zone-boundary point k = (0.5, −0.5, 0)", "least_direct_gap_eV": 2.39, "least_direct_gap_at": "near k = (0.31, −0.67, 0.01)", "sizes_of_the_largest_moments_within_atomic_spheres_μB": {"Ti": 0.87}}, "structure": {"cell": {"a": 6.449, "b": 6.59, "c": 7.203, "alpha": 90.98, "beta": 116.03, "gamma": 119.29}, "sites": [["Ti", "2i", 0.1632, 0.3258, 0.0007], ["Br", "2i", 0.014, 0.4308, 0.2409], ["Br", "2i", 0.3105, 0.0794, 0.2406], ["Br", "2i", 0.3351, 0.2698, 0.7589]], "relaxed_in": "r²SCAN+U+rVV10 (U = 1.4 eV on Ti)", "starting_structure": "a measured one from the Crystallography Open Database"}, "ground_state": {"method": "r²SCAN+U+rVV10", "program": "dft", "energy_above_hull_meV_per_atom": 0, "band_gap_eV": 1.55, "magnetic_order": "ferromagnetic", "kind_of_order_is_decided_in_this_method": false}, "notes_on_the_results": {"notes": ["Both edges belong to the majority spin.", "The remaining notes are on the crystal's structure and ground state.", "The crystal's relaxation began in space group R-3 with 8 atoms in the primitive cell, and didn't keep that symmetry.", "The magnetic order is undecided, since the lowest states are too close to rank with confidence.", "The gap depends on the order: in r²SCAN+U+rVV10 and on the same k-points, another state, with opposed spins and no net moment, has a gap that is 0.09 eV wider."]}, "run_times": {"this_property": ["HSE06 single point with band energies (8 atoms, 48 k-points, bands at 9 k-points, spin-polarised): 42 s on 16 vCPUs (AMD EPYC)."]}}